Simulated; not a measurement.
{"formula": "Nb12CuAl3", "space_group": "Pmmm", "property": "relaxed structure and formation energy", "method": {"name": "r²SCAN", "program": "dft", "known_error": "On alloys and other crystals with few anions or none in our tests, it missed measured formation enthalpies by 0.05 eV per atom and volumes by 1.5% on average. Its competing phases and elements may have used any of our builds. Put on one zero, their energies agreed within 0.13 meV per atom in nine of ten, but about one magnetic run in fifty ended in another state."}, "notes": ["A learned potential took the relaxation's first steps, and DFT finished it. No distortion of lower symmetry was looked for, except any that an order of spins or orbitals brings, so the crystal may be unstable against one.", "The hull is built from a list of measured and predicted phases of these elements, in the same method. Most of those were relaxed by a learned potential and then loosely by DFT, which in a few left the potential's cell as it was.", "In our tests the cohesive energies of 22 transition metals missed by 0.4 eV per atom on average, and a compound carries its elements' errors in proportion.", "The states at the Fermi level are averaged over about 0.1 eV.", "A label such as Nb1 counts that element's sites, in the structure's order.", "The formation energy is relative to bcc Nb, fcc Cu and fcc Al.", "Our list of phases has no other structure of this formula, so none was compared."], "values": {"formation_energy_eV_per_atom": -0.151, "energy_above_hull_meV_per_atom": 49, "cohesive_energy_eV_per_atom": 5.89, "band_gap_eV": 0.0, "states_at_fermi_level_per_eV_per_atom": 1.17, "unenhanced_sommerfeld_coefficient_mJ_per_K2_per_mol_of_atoms": 2.76, "density_g_per_cm3": 7.59, "volume_Å3_per_atom": 17.21, "magnetic_order": "none", "dimensions_of_bonding": 3, "is_polar": false, "nearest_neighbours_Å": {"Nb–Nb": 2.49, "Nb–Al": 2.86, "Nb–Cu": 2.86}, "neighbours": {"Nb1 and Nb3": "10 Nb (2 at 2.49 to 2.65 and 8 at 3.12 to 3.17 Å), 2 Cu at 2.87 Å and 2 Al at 2.91 Å", "Nb2 and Nb4": "10 Nb (2 at 2.53 to 2.65 and 8 at 3.17 to 3.20 Å) and 4 Al at 2.86 to 2.91 Å", "Nb5": "10 Nb (2 at 2.56 to 2.60 and 8 at 3.12 to 3.20 Å), 1 Cu at 2.86 Å and 3 Al (2 at 2.89 and 1 at 2.92 Å)", "Cu": "12 Nb (4 at 2.86 and 8 at 2.87 Å) [icosahedron]", "Al1 and Al2": "12 Nb at 2.86 to 2.92 Å [icosahedron]"}, "lowest_mixture_of_other_formulas": [{"formula": "Nb", "share_of_atoms": 0.438}, {"formula": "Nb2Al", "space_group": "P4_2/mnm", "share_of_atoms": 0.375, "formation_energy_eV_per_atom": -0.349, "structure_is_from": "the Materials Project"}, {"formula": "NbCuAl", "space_group": "Cmcm", "share_of_atoms": 0.188, "formation_energy_eV_per_atom": -0.367, "structure_is_from": "our own calculations"}], "energy_above_that_mixture_meV_per_atom": 49}, "structure": {"cell": {"a": 5.161, "b": 5.173, "c": 10.315}, "sites": [["Nb", "2m", 0, 0.2558, 0], ["Nb", "2n", 0, 0.2446, 0.5], ["Nb", "2s", 0.5, 0, 0.1207], ["Nb", "2s", 0.5, 0, 0.3713], ["Nb", "4x", 0.248, 0.5, 0.2466], ["Cu", "1f", 0.5, 0.5, 0], ["Al", "1h", 0.5, 0.5, 0.5], ["Al", "2q", 0, 0, 0.2509]], "relaxed_in": "r²SCAN", "before_relaxation": {"source": "a calculated one from the Alexandria database", "space_group": "Pmmm", "cell": {"a": 5.202, "b": 5.205, "c": 10.364}, "sites": [["Nb", "2m", 0, 0.2541, 0], ["Nb", "2n", 0, 0.2476, 0.5], ["Nb", "2s", 0.5, 0, 0.1223], ["Nb", "2s", 0.5, 0, 0.3718], ["Nb", "4x", 0.2485, 0.5, 0.2471], ["Cu", "1f", 0.5, 0.5, 0], ["Al", "1h", 0.5, 0.5, 0.5], ["Al", "2q", 0, 0, 0.2514]]}}, "notes_on_the_results": {"notes": ["No lower state came from starting with parallel or opposed spins."]}, "run_times": {"relaxation_and_ground_state": ["The learned potential PET-MAD, first guess at the structure, which DFT may not use (16 atoms): 11 s on 4 vCPUs (AMD EPYC).", "r²SCAN single point, 2 runs (16 atoms): 14 s (144 k-points, light settings) and 25 s (48 k-points, spin-polarised) on 4 vCPUs.", "r²SCAN single point, 19 runs: from 10 s (16 atoms, 144 k-points, spin-polarised, light settings) to 43 s (32 atoms, 72 k-points, spin-polarised, light settings) on 16 vCPUs, summing to 5.0 min.", "r²SCAN relaxation (16 atoms, 144 k-points, 7 steps): 19 s on 16 vCPUs (Intel Xeon).", "r²SCAN single point with band energies (16 atoms, 180 k-points, bands at 170 k-points): 17 s on 16 vCPUs (AMD EPYC).", "Together these used 93 vCPU-minutes."]}}